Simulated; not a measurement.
{"formula": "TiAl3", "space_group": "I4/mmm", "property": "barrier to an atom's migration", "of": {"atom": "Al", "mechanism": "vacancy", "path": "the easiest"}, "method": {"name": "r²SCAN in a supercell, on paths from nudged elastic bands in the learned potential PET-MAD", "program": "The DFT code, with UPET 0.3.1 and ASE 3.30 for the paths", "known_error": "For vacancies in eight pure metals in our tests, plain r²SCAN missed measured barriers by 0.12 eV on average."}, "notes": ["The barrier is the least energy, above the lowest form of one isolated vacancy, at which the hops that were found join into an endless path. The energy to make the vacancy, its binding to other defects, and zero-point motion are left out.", "The supercell has 64 atoms and repeats every 10.8 Å, with the crystal's lattice held. The vacancy is neutral, since the crystal is a metal.", "The potential's own values, the neighbours at the saddle and the size corrections come from structures that the learned potential PET-MAD relaxed and DFT didn't. The potential was trained on r²SCAN.", "For the vacancy and the saddle, DFT's energy is that of a structure which the potential relaxed and DFT didn't, since DFT's forces on it were already small. Only hops between Al's own sites were tried, though in an alloy a path through another element's may be lower.", "Each energy has its own size correction, for the strain between the defect and its periodic copies, which the potential finds in a cell of 320 atoms.", "An element's sites are numbered in the order in which the structure lists them.", "Fixed settings of the search for hops, unless a run says otherwise: BFGS relaxes the defect's forms to 0.015 eV/Å or for 150 steps, whichever comes first. A band starts with 5 to 9 images between its ends, and has springs of 1 eV/Å² and the improved tangent. FIRE moves it to 0.3 eV/Å or for 25 steps, and then, with its top image climbing and looser limits for the others, to 0.04 eV/Å or for 80 steps. A band that passes a resting place is split there. A top image that hasn't settled is then moved on its own, by BFGS. A hop is given up if its ends relax to other places, if over 0.12 eV/Å is left on its top image, or if an atom jumps over 2.2 Å between images. In a larger cell BFGS relaxes each form and saddle to 0.01 eV/Å or for 110 steps, with a saddle kept from moving along its band. Any band still running 120 minutes into the search is stopped, and so is any relaxation at 180 minutes.", "Fixed settings of DFT's correction of a hop: it takes up to 10 quasi-Newton steps, which start from the potential's force constants and move no atom over 0.2 Å. They end once the next is predicted to change the energy by under 0.02 eV, or 0.06 after the last that is allowed, and that change is added. A saddle whose first forces reach 0.15 eV/Å (rms) is also tested by a step off it, if any step is left."], "caution": "Some of these results are doubtful; see the notes after them.", "structure": {"cell": {"a": 3.824, "c": 8.562}, "sites": [["Ti", "2a", 0, 0, 0], ["Al", "2b", 0, 0, 0.5], ["Al", "4d", 0, 0.5, 0.25]], "relaxed_in": "r²SCAN", "starting_structure": "a calculated one from the Materials Project"}, "values": {"barrier_eV": 0.91, "path_crosses_the_crystal": "in the ab plane", "hops_calculated_in_DFT": [{"between": "Al2 and Al2", "length_Å": 2.7, "direction": "along ⟨110⟩", "saddle_above_the_lowest_form_eV": 0.91}], "neighbours_of_the_moving_atom": {"at_the_limiting_saddle": "6 Al at 2.63 to 2.95 Å and 2 Ti at 2.63 Å", "nearest_other_atom_there": "Al at 3.68 Å", "nearest_Al_there_had_they_not_moved": "2.53 to 3.02 Å", "nearest_Al_when_it_is_on_its_lattice_site": "8 at 2.70 to 2.87 Å"}, "size_correction_in_the_barrier_eV": 0.0, "by_the_learned_potential_alone": {"barrier_eV": 0.77, "energies_along_the_limiting_hop_without_size_correction_eV": [0.14, 0.38, 0.69, 0.77, 0.68, 0.37, 0.14], "limiting_hop_bows_by_Å": 0.0}}, "ground_state": {"method": "r²SCAN", "program": "dft", "energy_above_hull_meV_per_atom": 9, "magnetic_order": "none"}, "notes_on_the_results": {"notes": ["As the potential relaxes it, without DFT, the vacancy is lowest at Al1. It is 0.16 eV higher at Al2.", "On the potential's vacancy and saddle, r²SCAN found forces of 0.07 eV/Å (rms), so small that the energy to be gained by relaxing was only estimated.", "Joining hops into one network in all three directions takes 1.35 eV, by a calculation that rests partly on structures which only the potential relaxed.", "In the supercell the potential has 0.77 eV for the saddle that limits its own easiest path, and on the same structures, with no atom moved, a second potential, PET-OMat, has 0.82 eV.", "The search follows a limited number of forms and hops, and can miss a lower path. Of 4 candidate hops, 2 were followed to a saddle.", "The remaining notes are on the crystal's structure and ground state.", "The crystal lies 9 meV per atom above another structure of this formula, in space group I4/mmm too but with its atoms arranged differently."]}, "run_times": {"this_property": ["The learned potential PET-MAD, relaxations and nudged elastic bands for a vacancy's hops (63 atoms, at least 2 paths, minima and saddles relaxed again with 319 atoms): 2.6 min on 16 vCPUs (AMD EPYC).", "The learned potential PET-MAD, finite-difference Hessian to precondition DFT's steps, 2 runs (63 atoms): 38 to 40 s each on 4 vCPUs (Intel Xeon).", "r²SCAN single point, 2 runs (63 atoms, 75 k-points): 18 to 31 s each on 16 vCPUs (AMD EPYC).", "Together these used 59 vCPU-minutes."]}}